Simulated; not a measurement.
{"formula": "NaLuCl4", "space_group": "Pbcn", "property": "dielectric response", "method": {"name": "r²SCAN perturbation theory for the field, and r²SCAN+rVV10 finite displacements for the vibrations, at 0 K", "program": "dft", "known_error": "In our tests against measurements, in r²SCAN, electronic permittivities of main-group and closed-shell compounds were typically 4% too high (65 crystals), and static ones under 20 were 4% off (85, mostly measured at room temperature)."}, "notes": ["The indices and the reflectance, at normal incidence, hold well below the gap and above the vibrations, and the polarisability is by Clausius and Mossotti's relation. A single permittivity is a mean over directions, and the single index and the reflectance follow from the mean electronic permittivity. The principal indices are listed lowest first, and the birefringence is their spread.", "Tensors have x along a and y in the plane of a and b, and a Born tensor is that of the atom at its site's listed position, with a row for each direction of the field. An element's sites are numbered in the structure's order.", "The listed frequencies are harmonic, at Γ and transverse, with each degenerate set given once. Stability away from Γ wasn't calculated.", "The remaining notes are on the crystal's structure and ground state.", "The gap of a halide in r²SCAN+rVV10 is typically 25 to 35% too narrow, by our tests."], "values": {"static_permittivity": 6.03, "electronic_permittivity": 2.77, "ionic_permittivity": 3.26, "refractive_index": 1.66, "principal_refractive_indices": [1.64, 1.668, 1.683], "birefringence": 0.043, "reflectance_below_the_gap": 0.062, "electronic_polarisability_Å3_per_formula_unit": 13.8, "static_permittivity_tensor": [[5.87, 0, 0], [0, 5.46, 0], [0, 0, 6.75]], "electronic_permittivity_tensor": [[2.69, 0, 0], [0, 2.78, 0], [0, 0, 2.83]], "born_charges_e": [{"site": "Na", "mean": 1.18, "tensor": [[1.15, 0, 0.09], [0, 1.27, 0], [0.06, 0, 1.13]]}, {"site": "Lu", "mean": 3.28, "tensor": [[2.86, 0, -0.17], [0, 3.35, 0], [-0.18, 0, 3.64]]}, {"site": "Cl1", "mean": -1.13, "tensor": [[-0.96, 0.31, -0.22], [0.27, -0.99, -0.33], [-0.22, -0.39, -1.44]]}, {"site": "Cl2", "mean": -1.1, "tensor": [[-1.04, 0.4, 0.38], [0.38, -1.31, -0.29], [0.39, -0.26, -0.94]]}], "infrared_active_frequencies_cm-1": [25, 27, 58, 65, 79, 87, 92, 96, 108, 119, 144, 150, 161, 173, 177, 182, 195, 198, 212, 221, 221, 244, 267, 269, 285], "permittivity_that_each_adds": [0.0, 0.02, 0.46, 0.14, 0.04, 0.11, 0.38, 0.0, 0.0, 0.15, 0.01, 0.03, 0.08, 0.3, 0.14, 0.5, 0.02, 0.06, 0.08, 0.24, 0.12, 0.1, 0.16, 0.07, 0.06], "other_optical_frequencies_cm-1": [39, 46, 48, 57, 64, 67, 73, 76, 77, 80, 80, 92, 97, 98, 99, 113, 115, 122, 122, 135, 139, 154, 154, 161, 178, 178, 178, 179, 200, 204, 205, 205, 214, 221, 249, 249, 250, 250, 262, 267, 271, 296, 301, 301], "highest_polar_longitudinal_frequency_cm-1": 305}, "structure": {"cell": {"a": 6.1, "b": 15.686, "c": 6.531}, "sites": [["Na", "4c", 0, 0.181, 0.25], ["Lu", "4c", 0, 0.4271, 0.25], ["Cl", "8d", 0.2371, 0.4495, 0.5766], ["Cl", "8d", 0.2437, 0.3162, 0.0969]], "relaxed_in": "r²SCAN+rVV10", "starting_structure": "a calculated one from the Materials Project"}, "ground_state": {"method": "r²SCAN+rVV10", "program": "dft", "energy_above_hull_meV_per_atom": 0, "magnetic_order": "none"}, "notes_on_the_results": {"notes": ["Of the 3.26 that the ions add to the mean permittivity, 0.50 comes from the vibration at 182 cm⁻¹ (kinetic energy 57% Na and 42% Cl), 0.46 from that at 58 cm⁻¹ (71% Cl and 25% Na) and 0.38 from that at 92 cm⁻¹ (69% Cl and 25% Lu). The polar vibrations' mean frequency, weighted by what each adds and taken over inverse squares, is 104 cm⁻¹. That leaves out those under 58 cm⁻¹, which together add only 0.02.", "The lowest optical vibration's kinetic energy is 55% Lu and 43% Cl, and the highest one's 83% Cl and 16% Lu.", "The structure's symmetry forbids piezoelectricity."]}, "run_times": {"this_property": ["r²SCAN+rVV10 finite-difference Γ-point phonons with their ground state (24 atoms, 18 k-points): 1.9 min on 16 vCPUs (AMD EPYC).", "r²SCAN DFPT permittivity and Born charges with their ground state (24 atoms, 18 k-points, further k-points of its own for the field's response): 22 s on 16 vCPUs (AMD EPYC).", "Together these used 35 vCPU-minutes."]}}